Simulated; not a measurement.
{"material": "amorphous La₀.₆Zn₀.₄O₁.₃ on GaN", "family": "amorphous insulators on GaN and silicon carbide", "design": {"channel": "GaN", "host": "La", "guest": "Zn", "share": 0.4, "nitrogen": 0}, "what": "one cell of amorphous La₀.₆Zn₀.₄O₁.₃", "formula": "La28Zn19O61", "method": "Quenched from the melt with the learned potential PET-MAD, which also gave the vibrations, and relaxed with its cell in r²SCAN (our DFT code). The gap with vibrations is from one snapshot, so its difference from the gap at rest is noisy. A gap is at Γ. It passes over one filled level for every 20 anions, and up to as many empty ones that are spread over fewer than ten atoms. The optical permittivity is from r²SCAN in VASP.", "check_against_measurements": {"summary": "Barriers for holes were compared with 18 photoemission values from three groups, mostly of simple oxides on GaN. A change of insulator within one group's values was 0.63 eV off, against 1.03 eV for predicting no change, but among the metal oxides alone it was hardly better than predicting no change. Barriers for electrons failed the same check (1.6 eV off, no better than no change), and oxynitrides, the interface's own dipole and the other properties are unchecked.", "properties": {"barrier for holes": {"bar": "missed, with an error in a change of 0.63 eV, where 0.5 was allowed and predicting no change gives 1.03", "least_change_taken_as_resolved": "0.65 eV"}}, "failed": {"barrier for electrons": "an error in a change of 1.63 eV, against a bar of 0.50 and 1.60 for predicting no change"}}, "caveats": ["The hybrid's gaps of these glasses can miss those of real films by about 2 eV either way. Silica's is 9.9 eV against a measured 8.9 (Afanas'ev and Stesmans, 2000), and MgO's barriers on GaN are 2.3 eV for holes and 0.1 for electrons, against a measured 1.2 and 2.8 (Supardan and colleagues, 2019)."], "caution": "Some of these results are doubtful; see the notes after them.", "quench_ps": 15.0, "partly_crystallised": false, "density_g_cm3": 5.893, "optical_permittivity_zz": 4.107, "gap_ev": {"r2scan": 3.035, "hse06": 4.135, "dielectric_dependent_pbe0": 4.807, "dielectric_dependent_pbe0_with_vibrations": 4.563}, "cations": {"La": {"anions_around": 6.25, "median_bond_angstrom": 2.467}, "Zn": {"anions_around": 3.895, "median_bond_angstrom": 1.98}}, "largest_force_left_ev_angstrom": 0.04, "structure_from_learned_potential": {"lattice_angstrom": [[11.972, 0.0, 0.0], [0.0, 11.972, 0.0], [0.0, 0.0, 11.972]], "sites_fractional": [["Zn", 0.8444, 0.777, 0.7313], ["O", 0.7847, 0.6652, 0.3793], ["O", 0.534, 0.798, 0.493], ["La", 0.1407, 0.69, 0.5781], ["La", 0.567, 0.8478, 0.6851], ["Zn", 0.1386, 0.6396, 0.149], ["O", 0.5584, 0.0309, 0.5873], ["La", 0.506, 0.2622, 0.5386], ["La", 0.7638, 0.2761, 0.7149], ["O", 0.8372, 0.7679, 0.9033], ["La", 0.8697, 0.2576, 0.4119], ["O", 0.7919, 0.4237, 0.3848], ["Zn", 0.9091, 0.816, 0.0454], ["La", 0.3598, 0.7696, 0.1513], ["La", 0.4831, 0.0007, 0.3966], ["La", 0.7939, 0.9759, 0.886], ["Zn", 0.4574, 0.8986, 0.9241], ["Zn", 0.7852, 0.9809, 0.2159], ["La", 0.3428, 0.5055, 0.3234], ["O", 0.0544, 0.8562, 0.4736], ["O", 0.9166, 0.366, 0.5927], ["O", 0.4743, 0.1097, 0.2298], ["O", 0.8065, 0.8198, 0.1686], ["La", 0.6449, 0.7321, 0.0008], ["O", 0.1, 0.5421, 0.7007], ["O", 0.8938, 0.1282, 0.5945], ["La", 0.2061, 0.2453, 0.3714], ["O", 0.6899, 0.326, 0.9122], ["O", 0.68, 0.461, 0.658], ["O", 0.4688, 0.6484, 0.3193], ["O", 0.4281, 0.7442, 0.9605], ["O", 0.0565, 0.741, 0.0469], ["O", 0.0019, 0.7758, 0.7034], ["O", 0.8807, 0.5054, 0.8272], ["La", 0.4414, 0.1357, 0.8056], ["O", 0.7972, 0.9299, 0.6879], ["Zn", 0.0994, 0.9049, 0.0667], ["O", 0.1691, 0.7498, 0.2711], ["O", 0.9853, 0.9647, 0.9628], ["La", 0.2814, 0.4187, 0.0046], ["O", 0.4393, 0.4327, 0.6134], ["Zn", 0.7767, 0.4628, 0.9543], ["O", 0.1576, 0.1167, 0.2397], ["Zn", 0.2528, 0.8904, 0.7633], ["La", 0.525, 0.5926, 0.5501], ["Zn", 0.0654, 0.4801, 0.3873], ["O", 0.0822, 0.2934, 0.7485], ["Zn", 0.5583, 0.0148, 0.1158], ["O", 0.6449, 0.6257, 0.1555], ["La", 0.5253, 0.4434, 0.7974], ["O", 0.5708, 0.2514, 0.7232], ["O", 0.9815, 0.2106, 0.0685], ["La", 0.2494, 0.4125, 0.667], ["O", 0.8524, 0.1293, 0.2581], ["O", 0.2234, 0.7389, 0.7788], ["Zn", 0.0212, 0.231, 0.6141], ["O", 0.0269, 0.5606, 0.239], ["O", 0.8229, 0.4185, 0.1017], ["O", 0.2498, 0.9311, 0.1054], ["O", 0.6188, 0.8887, 0.8715], ["O", 0.7132, 0.0359, 0.0684], ["O", 0.0068, 0.6058, 0.4669], ["La", 0.9584, 0.7353, 0.3067], ["O", 0.1707, 0.0191, 0.7188], ["O", 0.334, 0.503, 0.8329], ["O", 0.3544, 0.8784, 0.3353], ["Zn", 0.5609, 0.3073, 0.0104], ["O", 0.0088, 0.9317, 0.2113], ["La", 0.641, 0.7667, 0.2997], ["La", 0.166, 0.9337, 0.3272], ["La", 0.0486, 0.6513, 0.867], ["Zn", 0.3643, 0.6681, 0.8271], ["O", 0.683, 0.9608, 0.3484], ["O", 0.4357, 0.3072, 0.9256], ["La", 0.737, 0.0291, 0.5247], ["Zn", 0.387, 0.7536, 0.4254], ["O", 0.5037, 0.386, 0.3655], ["La", 0.676, 0.4677, 0.2435], ["O", 0.8555, 0.1611, 0.8619], ["La", 0.0115, 0.4008, 0.1309], ["O", 0.0308, 0.3328, 0.3227], ["O", 0.4544, 0.0489, 0.9869], ["O", 0.7331, 0.692, 0.6523], ["La", 0.308, 0.1218, 0.1051], ["Zn", 0.2489, 0.1147, 0.6014], ["O", 0.3249, 0.6364, 0.5107], ["La", 0.7882, 0.2148, 0.0597], ["O", 0.5388, 0.8552, 0.1479], ["O", 0.1101, 0.139, 0.5138], ["Zn", 0.0005, 0.0984, 0.1918], ["O", 0.6967, 0.2192, 0.5158], ["O", 0.4044, 0.9368, 0.7692], ["O", 0.1024, 0.4965, 0.9882], ["O", 0.3505, 0.13, 0.4632], ["Zn", 0.7409, 0.5766, 0.764], ["O", 0.6562, 0.5625, 0.9013], ["O", 0.6134, 0.3004, 0.1535], ["O", 0.3235, 0.3204, 0.2052], ["La", 0.8306, 0.5481, 0.5275], ["La", 0.0073, 0.9626, 0.6233], ["La", 0.0578, 0.1524, 0.8952], ["O", 0.2082, 0.4265, 0.4591], ["O", 0.2105, 0.2307, 0.9792], ["O", 0.2887, 0.5725, 0.1431], ["Zn", 0.4797, 0.2719, 0.2486], ["O", 0.3312, 0.2295, 0.677], ["O", 0.4911, 0.6614, 0.7185], ["Zn", 0.9885, 0.4284, 0.7339]]}, "structure_after_r2scan": {"lattice_angstrom": [[12.171, 0.421, 0.296], [0.421, 11.972, 0.117], [0.296, 0.117, 11.833]], "sites_fractional": [["Zn", 0.8496, 0.7807, 0.7273], ["O", 0.8033, 0.7132, 0.4027], ["O", 0.5325, 0.7858, 0.486], ["La", 0.1377, 0.69, 0.5756], ["La", 0.5665, 0.8414, 0.6773], ["Zn", 0.1497, 0.6394, 0.1495], ["O", 0.567, 0.0216, 0.5694], ["La", 0.4987, 0.2488, 0.5427], ["La", 0.7575, 0.2716, 0.712], ["O", 0.8441, 0.7741, 0.9077], ["La", 0.8505, 0.2778, 0.41], ["O", 0.7535, 0.4536, 0.3912], ["Zn", 0.9148, 0.8248, 0.0445], ["La", 0.3664, 0.7673, 0.1421], ["La", 0.4822, 0.9921, 0.3938], ["La", 0.7923, 0.9778, 0.8818], ["Zn", 0.4626, 0.8996, 0.9162], ["Zn", 0.7868, 0.9897, 0.2161], ["La", 0.3337, 0.5086, 0.3282], ["O", 0.0611, 0.8606, 0.4775], ["O", 0.9088, 0.3752, 0.5898], ["O", 0.4682, 0.1027, 0.2248], ["O", 0.8213, 0.8289, 0.1782], ["La", 0.653, 0.7302, 0.9928], ["O", 0.0932, 0.5425, 0.7059], ["O", 0.8908, 0.1403, 0.5775], ["La", 0.2028, 0.244, 0.3764], ["O", 0.6932, 0.3222, 0.9108], ["O", 0.6763, 0.4658, 0.6621], ["O", 0.4913, 0.6182, 0.3221], ["O", 0.4332, 0.746, 0.9522], ["O", 0.0636, 0.7429, 0.0499], ["O", 0.0058, 0.782, 0.7078], ["O", 0.873, 0.5081, 0.8344], ["La", 0.4169, 0.1454, 0.822], ["O", 0.8089, 0.9387, 0.6809], ["Zn", 0.1002, 0.9049, 0.0679], ["O", 0.1862, 0.7421, 0.2721], ["O", 0.9839, 0.9657, 0.9676], ["La", 0.2798, 0.4172, 0.0115], ["O", 0.4362, 0.4267, 0.6183], ["Zn", 0.7684, 0.4575, 0.958], ["O", 0.1545, 0.118, 0.2473], ["Zn", 0.2545, 0.8904, 0.7694], ["La", 0.5235, 0.5754, 0.5429], ["Zn", 0.0643, 0.4813, 0.392], ["O", 0.074, 0.292, 0.7419], ["Zn", 0.5628, 0.0091, 0.1115], ["O", 0.6785, 0.629, 0.1554], ["La", 0.5215, 0.4426, 0.8012], ["O", 0.5657, 0.2436, 0.7305], ["O", 0.9937, 0.2166, 0.0696], ["La", 0.2466, 0.4133, 0.673], ["O", 0.8499, 0.1346, 0.2613], ["O", 0.2222, 0.7405, 0.7791], ["Zn", 0.0132, 0.2386, 0.6057], ["O", 0.0391, 0.5641, 0.2422], ["O", 0.8113, 0.4085, 0.1073], ["O", 0.2479, 0.9271, 0.1031], ["O", 0.623, 0.8889, 0.8611], ["O", 0.7147, 0.0409, 0.068], ["O", 0.007, 0.6103, 0.4736], ["La", 0.9678, 0.749, 0.3087], ["O", 0.1646, 0.0215, 0.7289], ["O", 0.3296, 0.5058, 0.8379], ["O", 0.3624, 0.8706, 0.3254], ["Zn", 0.5676, 0.2927, 0.0102], ["O", 0.0168, 0.9365, 0.2203], ["La", 0.6566, 0.7656, 0.2951], ["La", 0.1742, 0.9308, 0.3279], ["La", 0.0479, 0.6551, 0.8699], ["Zn", 0.364, 0.6695, 0.8253], ["O", 0.6769, 0.9649, 0.3411], ["O", 0.4394, 0.3118, 0.9383], ["La", 0.7442, 0.0288, 0.5096], ["Zn", 0.3976, 0.7439, 0.416], ["O", 0.479, 0.3698, 0.3659], ["La", 0.6424, 0.4672, 0.2414], ["O", 0.8634, 0.1554, 0.8537], ["La", 0.9948, 0.4122, 0.1372], ["O", 0.0212, 0.3398, 0.3323], ["O", 0.4577, 0.0428, 0.9892], ["O", 0.7383, 0.6991, 0.6679], ["La", 0.3051, 0.1148, 0.1083], ["Zn", 0.2461, 0.1121, 0.6083], ["O", 0.3237, 0.6322, 0.5002], ["La", 0.7985, 0.2128, 0.0609], ["O", 0.5477, 0.8471, 0.1393], ["O", 0.1132, 0.1347, 0.5198], ["Zn", 0.004, 0.1032, 0.1988], ["O", 0.6896, 0.2196, 0.5098], ["O", 0.3998, 0.9414, 0.7673], ["O", 0.0994, 0.4906, 0.993], ["O", 0.3474, 0.1228, 0.4651], ["Zn", 0.7323, 0.5722, 0.7683], ["O", 0.6434, 0.5579, 0.9084], ["O", 0.6096, 0.2922, 0.1569], ["O", 0.3105, 0.3143, 0.2026], ["La", 0.8283, 0.5662, 0.5273], ["La", 0.0083, 0.9734, 0.6268], ["La", 0.0652, 0.1488, 0.8882], ["O", 0.2047, 0.4265, 0.4626], ["O", 0.2422, 0.197, 0.9439], ["O", 0.3018, 0.5705, 0.1348], ["Zn", 0.4696, 0.2626, 0.245], ["O", 0.3235, 0.2291, 0.6725], ["O", 0.4901, 0.658, 0.7115], ["Zn", 0.9808, 0.4322, 0.7332]]}, "notes_on_the_results": {"known_limit": "Against 12 measured cases on GaN and SiC, ten of this method's conduction edges were within about 0.8 eV, as often high as low. MgO's was about 3 eV too low, and that of an oxide of Al and Ti 1.5 eV too high. So a change in the barrier for electrons between insulators was no better than predicting none. "}, "run_times": ["r²SCAN and HSE06 on the channel's crystal in our DFT code (4 atoms): 11 s on 16 vCPUs (Intel Xeon).", "melt, quench and vibrations of the glass with PET-MAD, 6 runs (108 atoms): 960 to 1,277 s each on 4 vCPUs (Intel Xeon).", "r²SCAN relaxation of the glass in our DFT code, 6 runs (108 atoms): 142 to 634 s each on 16 vCPUs (AMD EPYC).", "levels of the glass in our DFT code, once with HSE06 and twice with dielectric-dependent PBE0, 6 runs (108 atoms): 348 to 656 s each on 16 vCPUs (AMD EPYC, Intel Xeon).", "melt and quench of the insulator on the channel with PET-MAD, 10 runs (285 atoms): 551 to 1,093 s each on 16 vCPUs (Intel Xeon).", "r²SCAN relaxation of the stack in our DFT code, 10 runs (375 atoms): 330 to 702 s each on 16 vCPUs (AMD EPYC, Intel Xeon)."]}